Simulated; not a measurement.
{"formula": "Mg2GaPN4", "space_group": "Pmn2_1", "property": "point defect", "of": {"defect": "interstitial N"}, "method": {"name": "HSE06 supercell at one k-point, with the atoms held where r²SCAN left them after a search in PBEsol, and corrected for its size", "program": "VASP 6.6.1, with our DFT code for the band gap and the permittivities, and pydefect 0.10.1 for the correction", "known_error": "This sort of defect wasn't checked systematically, but donors' levels deeper than 0.1 eV were 0.3 eV from measured ones on average, and anion vacancies' 0.5 eV."}, "notes": ["Charges from +1 to −3 were calculated, in a supercell of 64 atoms whose images lie 9.8 Å apart. There, at one mean-value k-point, away from Γ, VASP relaxed 16 defect structures with PBEsol, and then, with r²SCAN, the best at each charge that the defect held. A relaxation stops, often at its first step in the second functional, once it is predicted to gain under 4 meV more in the first or 8 meV in the second, and that gain is counted. One that runs out of steps may have up to 50 meV left. The size correction (after Kumagai and Oba) uses a static permittivity of 7.3 to 9.7 by axis.", "Each charge's spin was chosen at a k-point that splits degenerate levels, and in PBEsol unless another came close there, so a higher one may be the true one. Only its likeliest places were calculated, so a lower one may have been missed. Only the nearest neighbours are listed, so longer bonds may be left out.", "The remaining notes are on the crystal's structure and ground state.", "The gap in r²SCAN is typically 20 to 30% too narrow, by our tests."], "caution": "Some of these results are doubtful; see the notes after them.", "values": {"host_band_gap_eV": 4.05, "stable_charges": null, "transition_levels": [{"charges": "+1/0", "above_valence_band_eV": null, "below_conduction_band_eV": null}, {"charges": "0/-1", "above_valence_band_eV": null, "below_conduction_band_eV": null}]}, "structure": {"cell": {"a": 6.144, "b": 5.633, "c": 5.075}, "sites": [["Mg", "4b", 0.2479, 0.171, 0], ["Ga", "2a", 0, 0.3542, 0.4933], ["P", "2a", 0, 0.6644, 0.9904], ["N", "2a", 0, 0.3924, 0.1112], ["N", "2a", 0, 0.6553, 0.667], ["N", "4b", 0.2226, 0.8126, 0.089]], "relaxed_in": "r²SCAN", "starting_structure": "a calculated one from the Alexandria database"}, "ground_state": {"method": "r²SCAN", "program": "our DFT code", "energy_above_hull_meV_per_atom": 34, "magnetic_order": "none"}, "notes_on_the_results": {"notes": ["VASP then ran HSE06 on three of the defect's structures and on the perfect cell, with the atoms held. Those are the states that were stable in r²SCAN or might become so, and the hybrid hasn't tested any other charge. The valence-band top is the perfect cell's highest level, moved by r²SCAN's step from its k-point to the true top, and the gap of 4.0 eV is HSE06's by our DFT code.", "The study in r²SCAN has these doubts. A separate search, for the crystal's doping limits, found this defect lower, with a formation energy at the valence-band top of 2.93 eV at a charge of +3 and 2.52 eV at +2. So which charges are stable isn't settled, nor is any level or energy that this undercuts. The hybrid ran only on its structures, so a level beside a charge of +3, +2, +1 and 0 isn't settled here either.", "As the Fermi level rises through the gap, the defect's charge seems to go from +1 to 0, then −1. (+1/0) isn't settled, and came out 0.02 eV above the valence-band top and 4.03 eV below the conduction-band bottom. (0/−1) isn't settled, and came out 2.14 eV above the valence-band top and 1.91 eV below the conduction-band bottom.", "Counting from the valence-band top, the study from r²SCAN's energies, in the same gap, has (+1/0) at 0.08 eV; (0/−1) at 2.16 eV. Not all of that study's levels are settled.", "At a charge of −1, it has 1 N at 1.50 Å and 1 Ga at 1.82 Å, and one N atom has moved 0.8 Å away from it. At a charge of 0, with one unpaired electron and 85% of the atoms' spin on two N, it has 1 N at 1.37 Å. At a charge of +1, it has 1 N at 1.26 Å.", "At a charge of +1, HSE06 leaves a force of 1.3 eV/Å, net of any in the perfect cell, on an atom, so that state might gain up to some tenths of an eV by relaxing.", "HSE06 often makes so wide a gap too narrow, by a few tenths of an eV or, in the widest, by over 2 eV, so levels may lie further from one edge or both than is given, and one just inside the true gap may be missed."]}, "run_times": {"this_property": ["Our DFT code, r²SCAN single point (16 atoms, 54 k-points): 19 s on 4 vCPUs (Intel Xeon Platinum 8375C).", "Our DFT code, HSE06 single point with band energies (16 atoms, 36 k-points, bands at 1 k-point): 40 s on 16 vCPUs (AMD EPYC).", "Our DFT code, r²SCAN single point with band energies (16 atoms, 108 k-points, bands at 4 k-points): 10 s on 4 vCPUs (Intel Xeon 6975P-C).", "Our DFT code, r²SCAN DFPT Γ-point phonons, permittivity and Born charges with their ground state (16 atoms, 54 k-points, further k-points of its own for the field's response): 47 s on 16 vCPUs (AMD EPYC).", "pydefect, finite-size charge corrections, 20 runs: 2 to 4 s each on 4 vCPUs (AMD EPYC), summing to 50 s.", "Its runs, timed or not, include those on the perfect crystal, and the semilocal search for the defect's structures."]}}